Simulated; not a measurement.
{"formula": "BaIrSb", "space_group": "P2_13", "property": "Bader charges", "method": {"name": "r²SCAN+rVV10, with Bader's analysis of the density", "program": "our DFT code", "known_error": "In our tests on over 100 crystals, our DFT code's and VASP's mean charges of an element differed by 0.01 e in the median, and by about 0.3 e at most, in perchlorates, where our DFT code's match a calculation with all the electrons."}, "notes": ["A Bader charge is not an oxidation state: in a salt it's usually smaller, and in an alloy it also counts how the atoms share the space.", "Our own script averages the atoms' charges, and gives any maximum of the density on a bond between two like atoms of a non-metal or metalloid to those atoms.", "Electrons between the atoms, as in an electride, count as an atom's unless the density has a maximum there.", "The values leave out spin–orbit coupling."], "values": {"mean_charges_e": {"Ba": 1.29, "Ir": -1.27, "Sb": -0.02}, "mean_basin_volumes_Å3": {"Ba": 28.2, "Ir": 29.9, "Sb": 28.5}}, "structure": {"cell": {"a": 7.023}, "sites": [["Ba", "4a", 0.102, 0.102, 0.102], ["Ir", "4a", 0.8348, 0.8348, 0.8348], ["Sb", "4a", 0.4084, 0.4084, 0.4084]], "relaxed_in": "r²SCAN+rVV10", "starting_structure": "a calculated one from the Alexandria database"}, "ground_state": {"method": "r²SCAN+rVV10", "program": "our DFT code", "energy_above_hull_meV_per_atom": 83, "magnetic_order": "none"}, "run_times": {"this_property": ["Our DFT code, r²SCAN+rVV10 single point with Bader charges (12 atoms, 250 k-points): 54 s on 4 vCPUs (Intel Xeon)."]}}